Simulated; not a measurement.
{"formula": "SrAg2Zn10", "space_group": "Fmmm", "property": "electric field gradients and quadrupole couplings", "method": {"name": "r²SCAN", "program": "dft", "known_error": "In our tests on 74 crystals, 83 quadrupole couplings of various elements lay typically 10% from the measured ones, and within 25% four times in five, though small ones can be far off."}, "notes": ["The gradients are for atoms at rest. Vzz is the tensor's principal value of largest size. A coupling is the size of eQVzz/h, for the isotope's tabulated quadrupole moment Q (Stone, IAEA, INDC(NDS)-0833, 2021). A site's number counts its element's sites in the structure's order."], "caution": "Some of these results are doubtful; see the notes after them.", "structure": {"cell": {"a": 5.286, "b": 12.656, "c": 13.016}, "sites": [["Sr", "4a", 0, 0, 0], ["Ag", "8e", 0.25, 0.25, 0], ["Zn", "8d", 0.25, 0, 0.25], ["Zn", "16m", 0, 0.1133, 0.3805], ["Zn", "16m", 0, 0.1782, 0.1802]], "relaxed_in": "r²SCAN", "starting_structure": "a calculated one from the Alexandria database"}, "values": {"sites": {"Sr": {"Vzz_1e21_V_per_m2": -2.8, "asymmetry": 0.96, "isotope": "87Sr", "quadrupole_coupling_size_MHz": 20.6, "highest_NQR_line_MHz": 3.16}, "Ag": {"Vzz_1e21_V_per_m2": -4.74, "asymmetry": 0.37}, "Zn1": {"Vzz_1e21_V_per_m2": 0.82, "asymmetry": 0.96, "Vzz_axis": "at 73° to its shortest bond (to Zn)", "isotope": "67Zn", "quadrupole_coupling_size_MHz": 2.41, "highest_NQR_line_MHz": 0.641}, "Zn2": {"Vzz_1e21_V_per_m2": -2.29, "asymmetry": 0.7, "Vzz_axis": "at 32° to its shortest bond (to Zn)", "isotope": "67Zn", "quadrupole_coupling_size_MHz": 6.75, "highest_NQR_line_MHz": 1.88}, "Zn3": {"Vzz_1e21_V_per_m2": 3.15, "asymmetry": 0.52, "Vzz_axis": "along a", "isotope": "67Zn", "quadrupole_coupling_size_MHz": 9.31, "highest_NQR_line_MHz": 2.66}}}, "ground_state": {"method": "r²SCAN", "program": "dft", "energy_above_hull_meV_per_atom": 101, "magnetic_order": "none"}, "notes_on_the_results": {"notes": ["At Zn1, a coarser mesh of k-points changes the gradient by 15%.", "At Sr and Ag, a coarser mesh of k-points may change the gradient by up to a quarter, or by 0.04 × 10²¹ V/m² where it is small.", "Where the asymmetry is near 1, Vzz's sign and axis say little."]}, "run_times": {"this_property": ["r²SCAN single point with electric field gradients, 2 runs (13 atoms): 8 s (384 k-points) and 14 s (864 k-points) on 16 vCPUs (AMD EPYC)."]}}